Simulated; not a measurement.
{"formula": "Tb2Ni2Sn", "space_group": "P4/mbm", "property": "surface energy and work function", "of": {"face": "(2 0 1)", "termination": "Ni, with Tb at 0.23 Å beneath it as cut"}, "method": {"name": "r²SCAN on a slab", "program": "our DFT code", "known_error": "In our r²SCAN tests, work functions were 0.2 eV too low on average and up to 0.7 (37 faces of 16 crystals), and five elements' mean surface energies within 21% of measurement; compounds' are untested."}, "notes": ["The slab has no spin, so any moment that Ni would take up at the face is left out.", "The surface stress is rough: in our test on one face of a metal, it went from 0.8 to 1.9 N/m with the mesh and the thickness.", "The cut breaks 15.8 Tb–Ni (2.81 to 2.87 Å), 10.5 Tb–Sn (3.27 Å), 7.9 Tb–Tb (3.64 to 3.67 Å), 5.3 Ni–Sn (2.92 Å) and 2.6 Sn–Sn (3.67 Å) bonds per nm², for the two new faces together.", "The slab is bare and stoichiometric. A learned potential (PET-OMat) chose its cut and starting positions, from which r²SCAN relaxed it. A reconstruction may have been missed, and no other thickness was tried.", "The values leave out spin–orbit coupling.", "The remaining notes are on the crystal's structure and ground state.", "A real form can lie above another if it is made at high pressure or temperature. DFT can also misrank two forms, as r²SCAN puts rutile above anatase, and hcp Co above bcc.", "Tb is calculated as trivalent, with its 4f electrons held in the core, so their moment and levels are left out. Its PAW file is pslibrary's, regenerated with an added f projector that was set by agreement with VASP.", "The ground state's values with spin–orbit coupling are our DFT code's without it, plus the changes that VASP finds in r²SCAN, since our DFT code can't add it with our PAW files that hold 4f electrons in the core."], "caution": "The crystal's structure or ground state is in some doubt; see the notes after the results.", "values": {"surface_energy_J_per_m2": 1.15, "work_function_eV": 3.62, "tensile_surface_stress_averaged_over_directions_N_per_m": 1.2, "outer_atoms_move_out_from_slab_middle_A": {"Ni": -0.28}}, "structure": {"cell": {"a": 7.328, "c": 3.673}, "sites": [["Tb", "4g", 0.1758, 0.6758, 0], ["Ni", "4h", 0.381, 0.881, 0.5], ["Sn", "2b", 0, 0, 0.5]], "relaxed_in": "r²SCAN", "starting_structure": "a calculated one from the Materials Project", "slab": {"atoms": 40, "thickness_A": 10.4, "surface_cell": {"a": 7.33, "b": 10.38, "gamma": 90.0}}}, "ground_state": {"method": "r²SCAN", "program": "our DFT code", "energy_above_hull_meV_per_atom": 21, "magnetic_order_without_4f_moments": "none"}, "notes_on_the_results": {"notes": ["The remaining notes are on the crystal's structure and ground state.", "Another structure of this formula, one from the Materials Project in space group Immm, lies 8 meV per atom below the crystal."]}, "run_times": {"this_property": ["The learned potential PET-OMat, first guess at the structure, which DFT may not use (10 atoms): 10 s on 4 vCPUs (Intel Xeon).", "The learned potential PET-OMat, screening and relaxations of candidate slabs, 3 runs (at most 112 atoms): from 31 s (1 face) to 2.0 min (10 faces) on 16 vCPUs (Intel Xeon), summing to 3.2 min.", "Our DFT code, r²SCAN relaxation in a fixed cell, 5 runs (cell with vacuum): from 34 s (20 atoms, 50 k-points, 5 steps) to 3.2 min (60 atoms, 20 k-points, 5 steps) on 16 vCPUs, summing to 7.5 min.", "Our DFT code, r²SCAN single point, 9 runs: from 22 s (10 atoms, 1,080 k-points) to 3.4 min (60 atoms, 45 k-points, cell with vacuum) on 16 vCPUs, summing to 9.9 min.", "Together these used 5.5 vCPU-hours.", "These runs were for 5 cuts of its faces together."]}}